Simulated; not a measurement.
{"material": "amorphous SiO₂/largely crystalline HfO₂ with an oxide layer of 75% Te and 25% Zr", "family": "dipole layers between amorphous silica and largely crystalline hafnia", "design": {"dopant": "Te", "codopant": "Zr", "share": 25}, "added_cations_1e14_per_cm2": {"Te": 5.44, "Zr": 1.81}, "method": "Learned potentials made this structure. NEP89 quenched the two films, and PET-MAD relaxed them, and then, with every mass set to 25 u, melted the middle of the stack at 5000 K, held it at 3200 K for 4.5 ps, cooled it to 1400 K in 9 ps and then to 100 K, and relaxed it. r²SCAN at 500 eV (PAW, Γ point, dipole correction) then relaxed it for up to 12 steps, towards 0.12 eV/Å. Atoms tagged 0 stayed where the potentials put them, and those tagged 2 moved as one body. The undoped stacks' and crystalline oxides' values were calculated beforehand in the DFT code, with the same PAW files. A threshold shift is the vacuum step of a blank, which is the same stack with a layer of HfO₂, less this stack's.", "check_against_measurements": "This method missed its check: for six elements, differences between mean shifts were 0.32 V off, where 0.25 was allowed and predicting no change gives 0.44. That supports a large change's direction, and not its size. The other quantities are unchecked. No measured shift was compared for Te. No measured shift was compared for Zr.", "limits": "There is no silicon channel, gate metal or fixed charge, and the layer was put at the interface by hand. The potentials have no explicit long-range electrostatics. PET-MAD's energies favour large dipoles more than r²SCAN's do, so it probably exaggerates differences between layers. The slab's free faces can set its gap. The melt's height is fixed by an assumed volume for each oxide, which the added thickness mostly repeats.", "note": "This is one small glass. Its step scatters from glass to glass by 0.6 to 1.2 V, depending on the layer, so only the mean of many is a prediction. A state's shares are as the DFT code divides it among the atoms, and another division would give other shares.", "zero_of_the_shifts": "The blank only adds HfO₂ to HfO₂, which should shift nothing, yet its vacuum step lies 0.26 ± 0.05 V from that of the stack with no layer, for an unknown cause. So the zero of these shifts is unsure by about that much, and those from the blank were mostly more negative than the measured ones.", "threshold_shift_of_all_cells_V": {"mean": -0.697, "standard_error": 0.067, "cells": 126, "mean_from_the_stack_with_no_layer": -0.439}, "r2SCAN": {"vacuum_step_hafnia_less_silica_eV": -1.658, "slab_gap_eV": 3.525, "highest_filled_state_shares": {"Si": 0.01, "O": 0.8, "Hf": 0.04, "Te": 0.15, "Zr": 0.01}, "lowest_empty_state_shares": {"Si": 0.03, "O": 0.43, "Hf": 0.01, "Te": 0.53, "Zr": 0.01}, "threshold_shift_V": -0.137, "largest_force_left_eV_per_angstrom": 0.074, "dopants": {"Te": {"effective_coordination_number": 3.23, "oxygen_bond_angstrom": 1.926, "share_of_its_oxygens_on_Si": 0.42, "share_of_its_oxygens_on_Hf": 0.42}, "Zr": {"effective_coordination_number": 5.47, "oxygen_bond_angstrom": 2.105, "share_of_its_oxygens_on_Si": 0.0, "share_of_its_oxygens_on_Hf": 0.73}}, "Si_O_Si_bridges": 43, "oxygens_on_one_Si": 11, "O_O_bonds": 0}, "structure_from_the_learned_potentials": {"cell_angstrom": [10.5, 10.5, 30.0], "elements": "Si O O Si O O Si O O O O O O O O O O O Si Si O Si O O O O Si Si O O Si O O Si Si O Si O Si Si O O O O Si Si O O O O O O O Si Si O O O Si Si Si O O Si O O O Si O O O Si O O O O Hf O O O O Hf O O O O Hf O O O O O O Hf O Hf O O Hf O O O O Hf Hf Hf Hf Hf O Hf Hf Hf Hf O Hf Hf Hf O Hf O O O O Hf O Hf O O O O O O O O O O Hf O O Hf O Hf O O O O O Te O Te O O O Zr O O O O Zr Te O O O O Te O Te Te", "tags": "001001101000110110010000100110111011001001111000011011011100100101110101111211211112112222121222212212221121211121221122111221112212122211222112111111111111111111111111", "positions_angstrom": [[9.808, 4.388, 6.146], [6.827, 3.411, 7.939], [9.719, 6.755, 12.273], [0.954, 9.727, 6.593], [6.502, 7.398, 5.597], [4.948, 6.887, 9.994], [2.85, 4.372, 9.262], [2.878, 5.903, 8.502], [8.65, 7.482, 9.931], [0.759, 0.532, 5.607], [5.803, 4.938, 6.149], [9.678, 7.114, 7.601], [6.751, 6.801, 11.998], [5.154, 0.371, 11.3], [9.866, 4.404, 7.76], [2.981, 8.317, 9.318], [0.443, 2.086, 11.484], [4.779, 7.23, 7.434], [6.358, 0.833, 6.581], [9.453, 1.911, 10.751], [8.28, 4.0, 5.751], [10.03, 7.358, 6.038], [0.396, 3.266, 5.653], [7.738, 0.859, 7.48], [6.258, 4.716, 10.247], [0.888, 8.255, 5.912], [6.811, 3.658, 6.343], [10.012, 7.019, 10.711], [2.609, 9.894, 11.315], [4.859, 0.7, 7.297], [10.458, 4.269, 9.2], [2.779, 7.407, 11.868], [5.904, 2.711, 12.637], [3.263, 0.778, 7.731], [5.87, 3.492, 9.253], [2.498, 4.123, 10.938], [3.914, 7.117, 8.777], [10.159, 9.804, 7.615], [6.434, 1.46, 11.566], [6.037, 6.415, 6.792], [4.265, 3.652, 8.758], [5.884, 1.773, 18.696], [6.163, 2.165, 10.081], [1.448, 3.718, 8.808], [5.701, 5.976, 11.08], [0.844, 1.93, 6.458], [7.196, 6.24, 7.951], [6.655, 10.052, 5.6], [10.175, 5.834, 5.471], [3.048, 1.811, 11.882], [0.078, 5.656, 10.037], [2.39, 1.992, 7.021], [0.631, 8.191, 10.573], [3.6, 0.618, 10.916], [7.415, 8.677, 5.994], [3.922, 6.782, 14.441], [9.411, 3.336, 9.988], [3.288, 0.942, 9.346], [9.21, 0.554, 8.127], [8.287, 7.394, 8.369], [1.838, 2.874, 11.9], [6.299, 2.237, 5.736], [8.869, 8.301, 5.35], [2.217, 8.452, 10.749], [10.222, 1.77, 7.658], [9.555, 4.986, 14.237], [8.116, 1.687, 11.616], [8.303, 4.255, 14.985], [7.6, 8.695, 7.636], [9.331, 0.629, 9.733], [2.43, 9.941, 7.261], [10.005, 6.523, 13.851], [6.125, 0.265, 20.942], [9.387, 8.798, 17.333], [6.229, 5.94, 20.81], [6.23, 9.026, 24.639], [5.943, 6.485, 13.793], [2.691, 7.814, 20.755], [2.732, 9.028, 24.641], [8.066, 0.28, 19.014], [9.823, 8.034, 20.661], [9.621, 9.458, 19.242], [5.339, 3.394, 16.751], [4.477, 6.623, 22.636], [0.908, 5.333, 18.824], [8.354, 4.276, 16.603], [4.475, 2.625, 24.213], [9.728, 6.587, 24.598], [0.979, 9.347, 22.828], [2.728, 3.774, 24.65], [8.633, 3.106, 19.359], [6.226, 1.332, 24.584], [4.697, 5.527, 12.324], [2.729, 10.462, 23.107], [0.971, 1.377, 22.628], [6.231, 10.463, 23.111], [4.474, 1.372, 22.627], [0.955, 10.43, 19.03], [9.73, 10.467, 23.114], [9.73, 9.03, 24.645], [9.781, 5.467, 21.051], [4.48, 9.345, 22.822], [7.979, 1.376, 22.631], [4.48, 7.879, 24.217], [1.136, 1.355, 20.492], [7.916, 1.704, 20.498], [0.976, 2.625, 24.218], [2.5, 4.024, 19.258], [6.223, 3.774, 24.64], [0.897, 6.688, 20.511], [8.14, 6.643, 20.482], [9.767, 4.176, 18.16], [7.981, 7.879, 24.218], [8.658, 5.88, 18.696], [6.227, 5.214, 23.116], [2.727, 5.214, 23.123], [4.291, 6.502, 20.349], [0.736, 2.902, 19.256], [0.979, 7.881, 24.222], [9.727, 1.334, 24.588], [6.741, 0.431, 13.176], [2.648, 0.009, 20.979], [3.259, 5.985, 18.539], [9.729, 5.217, 23.124], [7.982, 6.625, 22.635], [2.694, 9.222, 19.311], [9.731, 0.519, 20.932], [2.987, 2.622, 17.736], [7.979, 4.099, 22.83], [7.983, 9.348, 22.825], [2.623, 5.299, 20.967], [2.729, 6.586, 24.594], [4.011, 0.344, 18.87], [2.725, 1.332, 24.578], [0.978, 4.1, 22.836], [6.232, 6.583, 24.588], [6.246, 9.766, 19.141], [10.351, 6.251, 16.698], [4.474, 4.096, 22.825], [7.977, 2.628, 24.217], [9.726, 3.776, 24.65], [4.755, 1.928, 20.609], [2.834, 2.605, 20.682], [0.975, 6.628, 22.64], [4.75, 8.246, 19.305], [1.577, 3.445, 13.44], [6.116, 7.825, 15.212], [4.517, 1.549, 17.332], [1.092, 6.844, 14.124], [1.842, 3.195, 15.485], [5.756, 6.061, 17.576], [3.04, 8.316, 17.101], [5.861, 9.581, 17.213], [1.802, 6.66, 17.271], [9.065, 7.519, 14.741], [0.244, 3.202, 16.413], [2.309, 4.95, 15.925], [7.57, 8.34, 19.534], [5.016, 7.84, 16.839], [6.446, 1.892, 14.263], [6.917, 4.982, 14.555], [1.088, 7.904, 18.78], [6.37, 2.864, 21.07], [4.632, 4.064, 19.458], [8.692, 7.178, 16.673], [8.19, 2.692, 14.45], [6.17, 4.32, 18.226], [2.703, 6.044, 13.189]]}, "structure_after_r2SCAN": {"cell_angstrom": [10.5, 10.5, 30.0], "elements": "Si O O Si O O Si O O O O O O O O O O O Si Si O Si O O O O Si Si O O Si O O Si Si O Si O Si Si O O O O Si Si O O O O O O O Si Si O O O Si Si Si O O Si O O O Si O O O Si O O O O Hf O O O O Hf O O O O Hf O O O O O O Hf O Hf O O Hf O O O O Hf Hf Hf Hf Hf O Hf Hf Hf Hf O Hf Hf Hf O Hf O O O O Hf O Hf O O O O O O O O O O Hf O O Hf O Hf O O O O O Te O Te O O O Zr O O O O Zr Te O O O O Te O Te Te", "tags": "001001101000110110010000100110111011001001111000011011011100100101110101111211211112112222121222212212221121211121221122111221112212122211222112111111111111111111111111", "positions_angstrom": [[9.808, 4.388, 6.146], [6.827, 3.411, 7.939], [9.969, 6.699, 12.178], [0.954, 9.727, 6.593], [6.502, 7.398, 5.597], [4.956, 6.86, 9.975], [2.86, 4.377, 9.228], [2.878, 5.903, 8.502], [8.695, 7.476, 9.922], [0.759, 0.532, 5.607], [5.803, 4.938, 6.149], [9.678, 7.114, 7.601], [6.826, 6.773, 11.898], [5.176, 0.283, 11.298], [9.866, 4.404, 7.76], [3.034, 8.34, 9.335], [0.496, 2.032, 11.384], [4.779, 7.23, 7.434], [6.358, 0.833, 6.581], [9.473, 1.96, 10.706], [8.28, 4.0, 5.751], [10.03, 7.358, 6.038], [0.396, 3.266, 5.653], [7.738, 0.859, 7.48], [6.294, 4.686, 10.223], [0.888, 8.255, 5.912], [6.811, 3.658, 6.343], [10.111, 7.046, 10.621], [2.643, 9.895, 11.357], [4.859, 0.7, 7.297], [10.521, 4.303, 9.164], [2.77, 7.391, 11.87], [5.927, 2.359, 12.878], [3.263, 0.778, 7.731], [5.86, 3.47, 9.246], [2.51, 4.145, 10.885], [3.914, 7.117, 8.777], [10.159, 9.804, 7.615], [6.457, 1.382, 11.542], [6.037, 6.415, 6.792], [4.265, 3.652, 8.758], [5.957, 1.653, 18.226], [6.04, 2.153, 10.119], [1.48, 3.699, 8.756], [5.745, 5.956, 11.022], [0.844, 1.93, 6.458], [7.196, 6.24, 7.951], [6.655, 10.052, 5.6], [10.175, 5.834, 5.471], [3.108, 1.836, 11.818], [0.204, 5.722, 9.914], [2.39, 1.992, 7.021], [0.675, 8.264, 10.494], [3.637, 0.598, 10.905], [7.415, 8.677, 5.994], [4.045, 6.77, 14.438], [9.489, 3.412, 10.005], [3.295, 0.912, 9.343], [9.21, 0.554, 8.127], [8.287, 7.394, 8.369], [1.866, 2.859, 11.783], [6.299, 2.237, 5.736], [8.869, 8.301, 5.35], [2.252, 8.471, 10.755], [10.222, 1.77, 7.658], [9.737, 4.896, 14.041], [8.089, 1.863, 11.503], [8.48, 4.098, 14.705], [7.6, 8.695, 7.636], [9.31, 0.651, 9.728], [2.43, 9.941, 7.261], [10.142, 6.455, 13.756], [6.192, 0.115, 20.483], [9.463, 8.78, 16.908], [6.322, 5.902, 20.376], [6.329, 8.952, 24.188], [6.103, 6.388, 13.697], [2.804, 7.764, 20.268], [2.831, 8.955, 24.19], [8.164, 0.214, 18.561], [9.9, 7.986, 20.267], [9.745, 9.4, 18.833], [5.442, 3.269, 16.298], [4.575, 6.55, 22.186], [1.032, 5.31, 18.375], [8.426, 4.081, 16.318], [4.574, 2.552, 23.762], [9.827, 6.513, 24.147], [1.077, 9.274, 22.377], [2.827, 3.7, 24.2], [8.748, 3.021, 19.017], [6.325, 1.259, 24.133], [4.743, 5.524, 12.282], [2.828, 10.389, 22.656], [1.07, 1.304, 22.177], [6.329, 10.39, 22.66], [4.573, 1.299, 22.176], [1.06, 10.406, 18.59], [9.829, 10.394, 22.663], [9.829, 8.957, 24.195], [9.891, 5.406, 20.602], [4.578, 9.272, 22.371], [8.078, 1.303, 22.181], [4.579, 7.806, 23.766], [1.242, 1.317, 20.053], [7.982, 1.611, 20.064], [1.075, 2.552, 23.767], [2.616, 3.998, 18.782], [6.322, 3.7, 24.19], [0.992, 6.635, 20.071], [8.228, 6.606, 20.061], [9.864, 4.113, 17.829], [8.08, 7.806, 23.767], [8.697, 5.779, 18.327], [6.326, 5.14, 22.666], [2.826, 5.141, 22.672], [4.398, 6.418, 19.866], [0.844, 2.892, 18.87], [1.078, 7.808, 23.772], [9.825, 1.261, 24.137], [7.098, 0.168, 12.878], [2.776, -0.012, 20.533], [3.343, 6.047, 18.004], [9.827, 5.143, 22.673], [8.081, 6.552, 22.185], [2.754, 9.155, 18.82], [9.836, 0.433, 20.486], [3.104, 2.543, 17.334], [8.078, 4.026, 22.38], [8.082, 9.275, 22.374], [2.719, 5.255, 20.496], [2.828, 6.513, 24.143], [4.061, 0.286, 18.424], [2.823, 1.258, 24.128], [1.077, 4.027, 22.385], [6.331, 6.51, 24.137], [6.363, 9.701, 18.649], [10.312, 6.18, 16.384], [4.573, 4.023, 22.375], [8.076, 2.554, 23.767], [9.825, 3.703, 24.199], [4.783, 1.739, 20.158], [2.943, 2.57, 20.211], [1.073, 6.554, 22.189], [4.878, 8.145, 18.792], [1.564, 3.463, 13.282], [6.312, 7.76, 15.033], [4.605, 1.45, 16.87], [1.207, 6.839, 14.182], [1.909, 3.06, 15.212], [5.88, 5.948, 17.092], [3.008, 8.374, 16.733], [5.819, 9.551, 16.766], [1.793, 6.65, 16.785], [9.071, 7.443, 14.477], [0.316, 3.114, 16.119], [2.369, 4.814, 15.641], [7.686, 8.26, 19.026], [4.966, 7.737, 16.518], [6.909, 1.431, 14.211], [7.12, 4.848, 14.258], [1.09, 7.879, 18.366], [6.389, 2.723, 20.576], [4.718, 4.147, 18.97], [8.681, 7.168, 16.383], [8.472, 2.543, 14.152], [6.269, 4.234, 17.76], [2.817, 6.026, 13.18]]}, "run_times": ["melt and quench of 2 cells with the learned potential PET-MAD, 64 runs (168 atoms): 2,189 to 7,628 s each on 4 vCPUs (AMD EPYC, Intel Xeon).", "r²SCAN relaxation, 128 runs (168 atoms): 124 to 956 s each on 16 vCPUs (AMD EPYC, Intel Xeon).", "HSE06 single point, 3 runs (168 atoms): 392 to 545 s each on 16 vCPUs (AMD EPYC)."]}